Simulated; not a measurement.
{"formula": "TaNb5Sb2", "space_group": "P-4m2", "property": "orbital make-up of the electronic states", "method": {"name": "r²SCAN, with Löwdin's projections of the states", "program": "our DFT code", "known_error": "In our tests on 61 crystals, our DFT code and VASP agreed within 0.05 eV on a centre and 1 point on a share nine times in ten, but another choice of orbitals often changes a share by 10 to 60% of itself, and typically moves a centre by 0.1 eV, or by 0.3 for an early metal's d and 0.7 for a metal's p."}, "notes": ["Our DFT code projects the states on free atoms' orbitals, made orthogonal by Löwdin's method, and our own script averages over energy, so counts and shares are approximate.", "A shell's centre is the mean energy of the middle 80% of its filled states, over all its element's atoms, and its marks are the means around their 10% and 90% points. Its count includes its share of the bonds, so a formally empty shell has one too.", "Energies are from the Fermi level, and states are counted down to −17 eV. A shell may have gaps between its marks, so its centre is a mean and needn't be a level. Weight in a distant band can pull a mark far out, and the centre too.", "Densities of states are of both spins, and are converged to about 5%, except beside narrow peaks and in dips. Those at the Fermi level are averaged over about 0.1 eV, so beside a steep edge they take in its tail.", "The rest of the states lies in shells that aren't named, such as most elements' outer s, or in no orbital, as between the atoms. Most metals' empty p shells aren't projected on, so their neighbours' counts and shares take in part of that weight.", "These states are calculated without spin–orbit coupling, which would split Sb 5p and Ta 5d."], "structure": {"cell": {"a": 5.274, "c": 5.288}, "sites": [["Ta", "1a", 0, 0, 0], ["Nb", "1d", 0, 0, 0.5], ["Nb", "4k", 0.2496, 0.5, 0.2487], ["Sb", "2g", 0, 0.5, 0.7493]], "relaxed_in": "r²SCAN", "starting_structure": "a calculated one from the Open Quantum Materials Database"}, "values": {"filled_shells": {"Ta 5d": {"electrons_per_atom": 4.1, "centre_eV": -1.95, "lower_mark_eV": -4.8, "upper_mark_eV": -0.4}, "Nb 4d": {"electrons_per_atom": 4.4, "centre_eV": -1.91, "lower_mark_eV": -4.8, "upper_mark_eV": -0.4}, "Sb 5s": {"electrons_per_atom": 1.3, "centre_eV": -10.68, "lower_mark_eV": -11.1, "upper_mark_eV": -8.2}, "Sb 5p": {"electrons_per_atom": 3.3, "centre_eV": -4.28, "lower_mark_eV": -5.7, "upper_mark_eV": -1.7}}, "states_at_the_fermi_level_per_eV_per_atom": 0.32, "mean_states_per_eV_per_atom_in_ranges_from_the_fermi_level": {"−1.5 to 0 eV": 1.04, "−0.3 to 0 eV": 0.94, "0 to 0.3 eV": 0.24, "0 to 1.5 eV": 0.43}, "shares_at_the_fermi_level_percent": {"Nb 4d": 77, "Ta 5d": 15, "Sb 5p": 2, "the rest": 6}, "states_at_the_fermi_level_per_eV_per_atom_of_its_element": {"Ta 5d": 0.38, "Nb 4d": 0.4, "Sb 5s": 0.005, "Sb 5p": 0.024}}, "ground_state": {"method": "r²SCAN", "program": "our DFT code", "energy_above_hull_meV_per_atom": 1, "magnetic_order": "none"}, "notes_on_the_results": {"notes": ["Within 1.5 eV of the Fermi level the density of states, per eV and atom and averaged over about 0.1 eV, is highest (1.38) at −0.50 eV. It stays above half of that from −1.18 to −0.08 eV. Within 1.5 eV of the Fermi level it is lowest (0.23) at +0.15 eV."]}, "run_times": {"this_property": ["Our DFT code, r²SCAN single point with density of states (8 atoms, 7×7×7 k-mesh, 13×13×13 k-mesh for the density of states): 26 s on 16 vCPUs (AMD EPYC)."]}}